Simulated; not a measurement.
{"series": "The cleavage of fcc Ru", "what_changes": "the plane", "about": "These values are gathered from the members' own records, and the series may have further members that aren't given here. A pair of members is compared in the methods that have both. The methods disagree on it if two put it in opposite orders, each by more than any stated margin, and it's otherwise too close to tell if one is within that margin. Signs are counted likewise. A percentage is null where the mean size is within the margin. Agreement between methods doesn't show that they're right.", "quantities": [{"quantity": "the lowest relaxed work of separation, in J/m²", "methods_and_checks": ["The work of separation is the energy to part the crystal at a cut, per unit area, and so is the sum of the two new faces' energies. The rigid one moves the two sides apart with no atom relaxed, and the traction is its slope with the opening. r²SCAN relaxed a member in VASP 6.6.1 (a patched build), and any other functional is a single point on its structures, strained to its own lattice but for HSE06 and r²SCAN+rVV10. The main method missed its check against published measurements, most of them taken from abstracts or at second hand: Griffith's toughness was off by 64% (1.3 MPa√m) at the median of 12 measured planes of metallic crystals, and too low in 9, as plastic flow adds to the real one, and the order was right in 60% of the pairs whose measurements differ by over 30%. The plane of lowest toughness was one that is seen to cleave most readily in 36 of 47 crystals."], "members": [{"member": "(1 1 1)", "r2SCAN": 5.13, "PBEsol": 5.54, "RPBE": 4.33, "r2SCAN+rVV10": 5.92}, {"member": "(1 0 0)", "note": "From either of two starts, a single point for PBEsol's value kept under half the moments of the state that it repeats, so it may be another magnetic state's. From either of two starts, a single point for RPBE's value kept under half the moments of the state that it repeats, so it may be another magnetic state's. r²SCAN gave the host's atoms at the faces moments of up to 0.91 μB, though the crystal isn't a magnet. It tends to overstate metals' magnetism.", "r2SCAN": 6.5, "PBEsol": 6.9, "RPBE": 5.52, "r2SCAN+rVV10": 7.3}, {"member": "(1 1 0)", "r2SCAN": 5.99, "PBEsol": 6.54, "RPBE": 5.13, "r2SCAN+rVV10": 6.82}, {"member": "(3 1 1)", "note": "From either of two starts, a single point for PBEsol's value kept under half the moments of the state that it repeats, so it may be another magnetic state's. From either of two starts, a single point for RPBE's value kept under half the moments of the state that it repeats, so it may be another magnetic state's. r²SCAN gave the host's atoms at the faces moments of up to 0.87 μB, though the crystal isn't a magnet. It tends to overstate metals' magnetism.", "r2SCAN": 6.39, "PBEsol": 6.86, "RPBE": 5.44, "r2SCAN+rVV10": 7.21}], "agreement": {"margin": 0.03, "all methods": {"on_each_member's_sign": {"agree": 4, "disagree": 0}, "on_each_pair's_order": {"agree": 6, "disagree": 0}}, "PBEsol against r2SCAN": {"on_each_member's_sign": {"agree": 4, "disagree": 0}, "on_each_pair's_order": {"agree": 6, "disagree": 0}, "mean_difference": 0.458, "mean_absolute_difference_as_percent_of_the_mean_size": 7.6, "mean_absolute_difference_in_changes_between_members_as_percent_of_their_mean_size": 11.3}, "RPBE against r2SCAN": {"on_each_member's_sign": {"agree": 4, "disagree": 0}, "on_each_pair's_order": {"agree": 6, "disagree": 0}, "mean_difference": -0.897, "mean_absolute_difference_as_percent_of_the_mean_size": 15.0, "mean_absolute_difference_in_changes_between_members_as_percent_of_their_mean_size": 14.0}, "r2SCAN+rVV10 against r2SCAN": {"on_each_member's_sign": {"agree": 4, "disagree": 0}, "on_each_pair's_order": {"agree": 6, "disagree": 0}, "mean_difference": 0.81, "mean_absolute_difference_as_percent_of_the_mean_size": 13.5, "mean_absolute_difference_in_changes_between_members_as_percent_of_their_mean_size": 3.1}}}, {"quantity": "the rigid work of separation, in J/m²", "methods_and_checks": ["The work of separation is the energy to part the crystal at a cut, per unit area, and so is the sum of the two new faces' energies. The rigid one moves the two sides apart with no atom relaxed, and the traction is its slope with the opening. r²SCAN relaxed a member in VASP 6.6.1 (a patched build), and any other functional is a single point on its structures, strained to its own lattice but for HSE06 and r²SCAN+rVV10. The main method missed its check against published measurements, most of them taken from abstracts or at second hand: Griffith's toughness was off by 64% (1.3 MPa√m) at the median of 12 measured planes of metallic crystals, and too low in 9, as plastic flow adds to the real one, and the order was right in 60% of the pairs whose measurements differ by over 30%. The plane of lowest toughness was one that is seen to cleave most readily in 36 of 47 crystals."], "members": [{"member": "(1 1 1)", "r2SCAN": 5.35, "PBEsol": 5.75, "RPBE": 4.53, "r2SCAN+rVV10": 6.17}, {"member": "(1 0 0)", "note": "From either of two starts, a single point for PBEsol's value kept under half the moments of the state that it repeats, so it may be another magnetic state's. From either of two starts, a single point for RPBE's value kept under half the moments of the state that it repeats, so it may be another magnetic state's. r²SCAN gave the host's atoms at the faces moments of up to 0.91 μB, though the crystal isn't a magnet. It tends to overstate metals' magnetism.", "r2SCAN": 6.77, "PBEsol": 7.17, "RPBE": 5.78, "r2SCAN+rVV10": 7.6}, {"member": "(1 1 0)", "r2SCAN": 6.54, "PBEsol": 7.04, "RPBE": 5.58, "r2SCAN+rVV10": 7.38}, {"member": "(3 1 1)", "note": "From either of two starts, a single point for PBEsol's value kept under half the moments of the state that it repeats, so it may be another magnetic state's. From either of two starts, a single point for RPBE's value kept under half the moments of the state that it repeats, so it may be another magnetic state's. r²SCAN gave the host's atoms at the faces moments of up to 0.87 μB, though the crystal isn't a magnet. It tends to overstate metals' magnetism.", "r2SCAN": 6.73, "PBEsol": 7.24, "RPBE": 5.77, "r2SCAN+rVV10": 7.58}], "agreement": {"margin": 0.03, "all methods": {"on_each_member's_sign": {"agree": 4, "disagree": 0}, "on_each_pair's_order": {"agree": 5, "disagree": 1}}, "PBEsol against r2SCAN": {"on_each_member's_sign": {"agree": 4, "disagree": 0}, "on_each_pair's_order": {"agree": 5, "disagree": 1}, "mean_difference": 0.453, "mean_absolute_difference_as_percent_of_the_mean_size": 7.1, "mean_absolute_difference_in_changes_between_members_as_percent_of_their_mean_size": 9.7}, "RPBE against r2SCAN": {"on_each_member's_sign": {"agree": 4, "disagree": 0}, "on_each_pair's_order": {"agree": 5, "disagree": 0, "too_close_to_tell": 1}, "mean_difference": -0.932, "mean_absolute_difference_as_percent_of_the_mean_size": 14.7, "mean_absolute_difference_in_changes_between_members_as_percent_of_their_mean_size": 11.5}, "r2SCAN+rVV10 against r2SCAN": {"on_each_member's_sign": {"agree": 4, "disagree": 0}, "on_each_pair's_order": {"agree": 5, "disagree": 0, "too_close_to_tell": 1}, "mean_difference": 0.835, "mean_absolute_difference_as_percent_of_the_mean_size": 13.2, "mean_absolute_difference_in_changes_between_members_as_percent_of_their_mean_size": 2.2}}}, {"quantity": "the peak of the rigid traction, in GPa", "methods_and_checks": ["The work of separation is the energy to part the crystal at a cut, per unit area, and so is the sum of the two new faces' energies. The rigid one moves the two sides apart with no atom relaxed, and the traction is its slope with the opening. r²SCAN relaxed a member in VASP 6.6.1 (a patched build), and any other functional is a single point on its structures, strained to its own lattice but for HSE06 and r²SCAN+rVV10. The main method missed its check against published measurements, most of them taken from abstracts or at second hand: Griffith's toughness was off by 64% (1.3 MPa√m) at the median of 12 measured planes of metallic crystals, and too low in 9, as plastic flow adds to the real one, and the order was right in 60% of the pairs whose measurements differ by over 30%. The plane of lowest toughness was one that is seen to cleave most readily in 36 of 47 crystals."], "members": [{"member": "(1 1 1)", "r2SCAN": 38.6, "PBEsol": 41.4, "RPBE": 34.0, "r2SCAN+rVV10": 41.0}, {"member": "(1 0 0)", "note": "From either of two starts, a single point for PBEsol's value kept under half the moments of the state that it repeats, so it may be another magnetic state's. From either of two starts, a single point for RPBE's value kept under half the moments of the state that it repeats, so it may be another magnetic state's. r²SCAN gave the host's atoms at the faces moments of up to 0.91 μB, though the crystal isn't a magnet. It tends to overstate metals' magnetism.", "r2SCAN": 43.5, "PBEsol": 46.1, "RPBE": 38.2, "r2SCAN+rVV10": 45.9}, {"member": "(1 1 0)", "r2SCAN": 38.5, "PBEsol": 41.3, "RPBE": 34.0, "r2SCAN+rVV10": 41.0}, {"member": "(3 1 1)", "note": "From either of two starts, a single point for PBEsol's value kept under half the moments of the state that it repeats, so it may be another magnetic state's. From either of two starts, a single point for RPBE's value kept under half the moments of the state that it repeats, so it may be another magnetic state's. r²SCAN gave the host's atoms at the faces moments of up to 0.87 μB, though the crystal isn't a magnet. It tends to overstate metals' magnetism.", "r2SCAN": 39.8, "PBEsol": 42.6, "RPBE": 35.1, "r2SCAN+rVV10": 42.2}], "agreement": {"margin": 0.3, "all methods": {"on_each_member's_sign": {"agree": 4, "disagree": 0}, "on_each_pair's_order": {"agree": 5, "disagree": 0, "too_close_to_tell": 1}}, "PBEsol against r2SCAN": {"on_each_member's_sign": {"agree": 4, "disagree": 0}, "on_each_pair's_order": {"agree": 5, "disagree": 0, "too_close_to_tell": 1}, "mean_difference": 2.75, "mean_absolute_difference_as_percent_of_the_mean_size": 6.9, "mean_absolute_difference_in_changes_between_members_as_percent_of_their_mean_size": 3.7}, "RPBE against r2SCAN": {"on_each_member's_sign": {"agree": 4, "disagree": 0}, "on_each_pair's_order": {"agree": 5, "disagree": 0, "too_close_to_tell": 1}, "mean_difference": -4.77, "mean_absolute_difference_as_percent_of_the_mean_size": 11.9, "mean_absolute_difference_in_changes_between_members_as_percent_of_their_mean_size": 15.4}, "r2SCAN+rVV10 against r2SCAN": {"on_each_member's_sign": {"agree": 4, "disagree": 0}, "on_each_pair's_order": {"agree": 5, "disagree": 0, "too_close_to_tell": 1}, "mean_difference": 2.43, "mean_absolute_difference_as_percent_of_the_mean_size": 6.0, "mean_absolute_difference_in_changes_between_members_as_percent_of_their_mean_size": 1.9}}}, {"quantity": "Griffith's toughness at its least, in MPa√m", "methods_and_checks": ["The work of separation is the energy to part the crystal at a cut, per unit area, and so is the sum of the two new faces' energies. The rigid one moves the two sides apart with no atom relaxed, and the traction is its slope with the opening. r²SCAN relaxed a member in VASP 6.6.1 (a patched build), and any other functional is a single point on its structures, strained to its own lattice but for HSE06 and r²SCAN+rVV10. The main method missed its check against published measurements, most of them taken from abstracts or at second hand: Griffith's toughness was off by 64% (1.3 MPa√m) at the median of 12 measured planes of metallic crystals, and too low in 9, as plastic flow adds to the real one, and the order was right in 60% of the pairs whose measurements differ by over 30%. The plane of lowest toughness was one that is seen to cleave most readily in 36 of 47 crystals."], "members": [{"member": "(1 1 1)", "r2SCAN": 1.65}, {"member": "(1 0 0)", "note": "From either of two starts, a single point for PBEsol's value kept under half the moments of the state that it repeats, so it may be another magnetic state's. From either of two starts, a single point for RPBE's value kept under half the moments of the state that it repeats, so it may be another magnetic state's. r²SCAN gave the host's atoms at the faces moments of up to 0.91 μB, though the crystal isn't a magnet. It tends to overstate metals' magnetism.", "r2SCAN": 1.77}, {"member": "(1 1 0)", "r2SCAN": 1.7}, {"member": "(3 1 1)", "note": "From either of two starts, a single point for PBEsol's value kept under half the moments of the state that it repeats, so it may be another magnetic state's. From either of two starts, a single point for RPBE's value kept under half the moments of the state that it repeats, so it may be another magnetic state's. r²SCAN gave the host's atoms at the faces moments of up to 0.87 μB, though the crystal isn't a magnet. It tends to overstate metals' magnetism.", "r2SCAN": 1.79}]}]}